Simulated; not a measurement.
{"formula": "Rb3UNp3S8", "space_group": "R-3m", "property": "electric field gradients and quadrupole couplings", "method": {"name": "r²SCAN+rVV10", "program": "dft", "known_error": "In our tests on 74 crystals, none a known magnet or with a U, 83 quadrupole couplings lay typically 10% from the measured ones, but small ones can be far off, and in four salts with nearly degenerate d orbitals Fe's Mössbauer splittings were mostly 1.6 to 3 times too large."}, "notes": ["The gradients are for atoms at rest. Vzz is the tensor's principal value of largest size. A coupling is the size of eQVzz/h, for the isotope's tabulated quadrupole moment Q (Stone, IAEA, INDC(NDS)-0833, 2021). A site's number counts its element's sites in the structure's order.", "Spin–orbit coupling is left out, which can move the gradients at and beside U and Np. In our tests it moved some heavy elements' by next to nothing, and Bi's in Bi₂Se₃ by over half.", "The gradients are those of the magnetic state, whose order, uneven filling of the orbitals or slight distortion can give a site a gradient or an asymmetry that the structure's symmetry forbids. Where it makes a site's atoms differ, the largest is given. An NQR line leaves out the hyperfine field of that order, which would split it.", "The remaining notes are on the crystal's structure and ground state.", "A partly filled 5f shell has several states in r²SCAN, and a calculation can end in one that is up to 0.1 eV per atom above the lowest, with another gap and another ranking of the magnetic orders.", "The ground state's moments on uranium and neptunium are the spins alone, without the orbital moments that spin–orbit coupling brings. The real moments on uranium and neptunium, and their order, may be quite different, or they may vanish.", "r²SCAN puts the filled 5f levels of uranium and neptunium too high and the empty ones too low, so the real gap may be much wider than r²SCAN's.", "With spin–orbit coupling a gap in r²SCAN+rVV10 is usually too narrow, so it needn't be nearer the real one than the gap without.", "r²SCAN+rVV10 can choose the wrong magnetic order, or give one to a crystal that really has none."], "caution": "Some of these results are doubtful; see the notes after them.", "values": {"sites": {"Rb": {"Vzz_1e21_V_per_m2": -5.37, "asymmetry": 0.39, "Vzz_axis": "along c", "isotope": "87Rb", "quadrupole_coupling_size_MHz": 17.3, "highest_NQR_line_MHz": 8.89}, "U": {"Vzz_1e21_V_per_m2": null}, "Np": {"Vzz_1e21_V_per_m2": null}, "S1": {"Vzz_1e21_V_per_m2": 0.9, "asymmetry": 0.0, "isotope": "33S", "quadrupole_coupling_size_MHz": 1.5, "highest_NQR_line_MHz": 0.751}, "S2": {"Vzz_1e21_V_per_m2": -0.48, "asymmetry": 0.81, "isotope": "33S", "quadrupole_coupling_size_MHz": 0.803, "highest_NQR_line_MHz": 0.443}}}, "structure": {"cell": {"a": 8.26, "c": 22.983}, "sites": [["Rb", "9d", 0.5, 0, 0.5], ["U", "3a", 0, 0, 0], ["Np", "9e", 0.5, 0, 0], ["S", "6c", 0, 0, 0.2683], ["S", "18h", 0.1629, 0.8371, 0.0631]], "relaxed_in": "r²SCAN+rVV10", "starting_structure": "a calculated one from the Alexandria database"}, "ground_state": {"method": "r²SCAN+rVV10", "program": "dft", "energy_above_hull_meV_per_atom": 14, "magnetic_order": "ferromagnetic", "kind_of_order_is_decided_in_this_method": false}, "notes_on_the_results": {"notes": ["In 10²¹ V/m², Vzz comes out as −4.39 (asymmetry 0.00) at U and +20.2 (asymmetry 0.15) at Np. That isn't given as a value, since the f shell may be partly filled, and this calculation can't be relied on for which of its orbitals are filled.", "Where the asymmetry is near 1, Vzz's sign and axis say little.", "The remaining notes are on the crystal's structure and ground state.", "The magnetic order is undecided, since the lowest states are too close to rank with confidence.", "The magnetic order is in doubt, since the runs that ranked the orders may have filled the orbitals differently."]}, "run_times": {"this_property": ["r²SCAN+rVV10 single point with electric field gradients (15 atoms, 108 k-points, spin-polarised): 4.9 min on 16 vCPUs (Intel Xeon)."]}}